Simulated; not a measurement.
{"material": "amorphous TeO₂", "defect": "Sr in place of Te", "method": "These results are calculated by density functional theory, in the hybrid HSE06 unless a key names another functional. The film is modelled by 6 periodic cells, with no surface, which were chosen from 8 for a low energy and a wide gap. First the learned potential PET-MAD-S 1.6 quenched them from the melt at about 50 K/ps, with springs to keep hot anions from pairing. r²SCAN then aged each by keeping whichever of over 100 local disturbances lowered it, and r²SCAN+rVV10 relaxed it to zero stress. Plain r²SCAN then relaxed its atoms once more. Each site is a random Te atom of a cell. The film only relaxes about the defect, and isn't melted or annealed with it, so an impurity that was there during growth may be bonded otherwise. Our plane-wave PAW DFT code relaxed each charge at fixed volume and spin, first in r²SCAN (500 eV) from distorted starts and from the neighbouring charges' structures, and then in HSE06 (450 eV) from the best of those, at Γ. Spin–orbit coupling and zero-point motion are left out. Charged cells have Kumagai and Oba's correction, and vertical levels that of Gake et al., both in our own code, with the film's dielectric constants from perturbation theory in r²SCAN, at Γ in one to three of its cells.", "known_error": "In our tests, mostly on vacancies, H and main-group guests in oxides and nitrides, a site's thermodynamic level in HSE06 moved by 0.05 eV in VASP at the same structures (root mean square), by 0.2 in a cell four times as large, and by 0.2 with 60% more starts, which moved a mean of six sites by 0.1. Most hardly moved, and a few by 1 eV or more. Those starts moved HSE06's vertical levels by 0.4 eV, and formation energies in both HSE06 and r²SCAN by 0.2, apart from two sites in Si₃N₄. Where we compared them, HSE06's gaps of such cells lay from about 1.5 eV under measured ones (SiO₂ and AlN) to about 1 over (Nb₂O₅), so whether a level near an edge is in a real film's gap isn't settled.", "check_against_measurements": "In HSE06, eleven vertical levels in amorphous oxides were 0.9 eV from measured absorption, photoemission and detrapping energies (root mean square), which misses our bar of 0.6, though an absorption also has the attraction that these leave out. The error in a change was 1.2 eV, against 2.1 for predicting none. HSE06's thermodynamic levels in two silicate glasses failed against redox potentials in melts: under 80% of pairs were in order, and changes were worse than predicting none. A melt compensates each charge and these cells don't, and the errors follow the defect's charge, by about 1 eV for each unit.", "definitions": "A level is the Fermi level at which two relaxed charges are equal in energy, whatever barrier lies between them. A vertical level keeps the atoms of its first charge, and has no attraction between electron and hole. Each method's edges are its own highest filled and lowest empty levels of the same cell with nothing added. They can be tail states, and they and the film's own traps can lie on the miscoordinated atoms that a fast quench leaves. U is the level at which a charge gains an electron less that at which it loses one. It is given only at sites where every carrier is on or beside the defect, and the spin on the Sr changes in both steps with no bond between anions made or broken, so its mean needn't be the difference of the mean levels. A carrier counts as spread if under about half of it lies in a sphere of 15 atoms' volume. So small a cell can't hold a shallow, hydrogen-like state. A state with no unpaired electron is spin-restricted. Each method has its own state of each charge, which is the lowest that it found, except that one with a spread carrier has to be 0.7 eV lower to count, and one with a carrier trapped elsewhere 0.5 eV. Charges that weren't tried can be lower, as the film itself can trap further carriers. A bond is any contact within 0.45 Å of the covalent radii's sum that no third atom bridges at over 80°. Formation energies have the Fermi level at the method's own valence edge, and exchange atoms with fcc Sr and trigonal Te. They leave out what the glass itself gained, where undoing the defect shows a gain. If the Sr held all the change, its formal valence would be the charge plus 4. An atom's spin or share is that in its Voronoi cell.", "charges_tried": ["0", "−1", "−2"], "site": "2 of 6", "place_angstrom": [7.59, 5.99, 8.17], "bonds_of_the_Te_that_was_there_in_r2scan": "O at 1.86, O at 1.89, O at 2.12, O at 2.12 Å", "the_host_cells_atoms_by_number_of_bonds_in_r2scan": {"O": {"1": 3, "2": 61, "3": 4}, "Te": {"3": 4, "4": 23, "5": 7}}, "structure_before_relaxing_made_from_the_r2scan_host": {"lattice_angstrom": [[11.875, -0.274, -0.096], [-0.276, 11.321, -0.369], [-0.094, -0.368, 12.148]], "positions_angstrom": {"O1": [9.17, 8.44, 3.34], "O2": [10.8, 4.76, 4.4], "O3": [7.98, 9.29, 10.76], "O4": [1.72, 1.35, 4.71], "O5": [10.44, 8.82, 9.7], "O6": [8.08, 7.05, 5.63], "O7": [1.74, 7.91, 6.35], "O8": [5.51, 1.97, 8.51], "O9": [10.52, 5.66, -0.03], "O10": [5.07, 6.72, 0.19], "O11": [6.28, 2.93, 11.0], "O12": [9.37, 10.06, 1.0], "O13": [4.17, 10.46, 2.33], "O14": [7.7, 7.61, 0.22], "O15": [1.58, 10.62, 2.7], "O16": [9.9, 0.14, 11.17], "O17": [0.99, 3.22, 6.39], "O18": [2.23, 3.52, 2.5], "O19": [8.88, -0.44, 8.78], "O20": [7.36, 4.9, 0.74], "O21": [0.76, 5.77, 2.8], "O22": [0.25, 9.66, 0.37], "O23": [8.53, 2.53, 0.25], "O24": [11.3, 3.49, 1.81], "O25": [9.16, 2.51, 4.29], "O26": [6.37, 0.88, 1.3], "O27": [0.35, 1.1, 0.58], "O28": [8.55, 2.21, 9.59], "O29": [0.3, 5.45, 7.47], "O30": [3.61, 11.14, 4.86], "O31": [8.28, 4.85, 3.25], "O32": [1.96, 0.86, 10.49], "O33": [6.3, 7.31, 8.41], "O34": [2.4, 10.84, -0.3], "O35": [9.06, -0.07, 3.71], "O36": [6.24, 4.85, 7.01], "O37": [5.52, 9.55, 0.29], "O38": [9.56, 2.47, 6.93], "O39": [11.2, 7.95, 7.11], "O40": [9.17, 9.71, 5.78], "O41": [3.91, 3.78, 5.82], "O42": [6.52, 9.47, 6.56], "O43": [0.54, 4.77, 10.27], "O44": [11.07, 10.39, 7.67], "O45": [6.29, 0.84, 3.87], "O46": [3.74, 2.68, 10.6], "O47": [1.04, 10.4, 5.82], "O48": [3.45, 1.93, 0.84], "O49": [1.85, 7.15, 0.04], "O50": [6.03, 10.06, 9.38], "O51": [10.93, 2.6, 11.46], "O52": [3.94, 6.44, 6.24], "O53": [4.9, 3.08, 2.72], "O54": [6.54, 3.3, 4.79], "O55": [8.67, 6.76, 9.83], "O56": [5.05, 7.75, 4.2], "O57": [4.21, 10.77, 7.48], "O58": [4.13, 5.55, 2.65], "O59": [2.5, 7.72, 3.89], "O60": [6.91, 4.81, 9.49], "O61": [3.84, 7.98, 10.49], "O62": [1.45, 7.14, 9.38], "O63": [10.05, 4.32, 8.85], "O64": [6.67, 6.88, 2.59], "O65": [2.94, 1.52, 7.27], "O66": [0.37, 8.28, 2.51], "O67": [1.61, 5.4, 5.06], "O68": [11.09, 0.78, 5.24], "Te69": [2.08, 4.7, 6.76], "Te70": [0.09, 4.82, 0.13], "Te71": [6.03, 10.66, 1.96], "Te72": [0.67, 7.16, 4.13], "Te73": [8.23, 6.32, 1.64], "Te74": [4.78, 7.26, 2.29], "Te75": [3.58, 8.12, 5.48], "Te76": [1.05, 1.15, 6.46], "Te77": [11.56, 5.77, 9.03], "Te78": [0.85, 9.36, 7.4], "Te79": [3.68, 0.81, 11.28], "Te80": [3.72, 3.85, 1.44], "Te81": [10.1, 9.98, 2.67], "Te82": [9.26, 0.92, 5.47], "Te83": [10.19, 2.45, 8.7], "Te84": [7.76, 8.7, 4.92], "Te85": [10.34, 1.6, 0.57], "Te86": [5.13, 3.48, 9.51], "Te87": [4.66, 0.97, 6.77], "Te88": [5.34, 4.9, 5.34], "Te89": [9.64, 9.16, 7.8], "Te90": [9.02, 4.38, 4.88], "Te91": [9.47, 8.36, -1.06], "Te92": [6.72, 2.46, 2.99], "Te93": [8.04, -0.22, 10.44], "Te94": [0.83, -0.55, 11.47], "Te95": [0.47, 3.98, 3.51], "Te96": [8.08, 3.63, 11.23], "Te97": [1.73, 9.13, 1.4], "Te98": [5.32, 9.12, 7.94], "Te99": [5.81, 7.73, 11.31], "Te100": [2.72, 6.45, 10.64], "Te101": [3.21, 0.54, 3.6], "Sr102": [7.59, 5.99, 8.17]}}, "gap_in_hse06_ev": 3.9, "gap_in_r2scan_ev": 3.06, "levels": [{"charges": "0/−1", "above_valence_edge_in_hse06_ev": 2.29, "below_conduction_edge_in_hse06_ev": 1.61, "above_valence_edge_in_r2scan_ev": 1.69, "notes_on_hse06": ["Here a carrier lies mainly on the film's atoms beyond the defect's first neighbours at charge 0 and −1, in a trap that the film has anyway or that the defect made."]}, {"charges": "−1/−2", "above_valence_edge_in_hse06_ev": 0.93, "below_conduction_edge_in_hse06_ev": 2.97, "above_valence_edge_in_r2scan_ev": 0.56, "notes_on_hse06": ["Here a carrier lies mainly on the film's atoms beyond the defect's first neighbours at charge −1, in a trap that the film has anyway or that the defect made."]}, {"charges": "0/−2", "above_valence_edge_in_hse06_ev": 1.61, "below_conduction_edge_in_hse06_ev": 2.29, "above_valence_edge_in_r2scan_ev": 1.13, "notes_on_hse06": ["Here a carrier lies mainly on the film's atoms beyond the defect's first neighbours at charge 0, in a trap that the film has anyway or that the defect made."]}], "states_in_hse06": [{"charge": "0", "unpaired_electrons": 0, "carriers": "some trapped elsewhere in the film", "lowest_of_the_charges_tried_at_fermi_levels": "below 1.61 eV", "formation_energy_in_r2scan_ev": -4.23, "bonds_of_the_added_Sr": "O at 2.34, O at 2.37, O at 2.38, O at 2.53, O at 2.55, O at 2.77 Å", "trapped_pairs": [{"what": "two holes, on a Te that five or six short bonds show to be hexavalent", "mainly_on": [{"atom": "Te89", "from_the_added_atom_angstrom": 4.0, "bonds": "O at 1.86, O at 1.88, O at 1.91, O at 1.94, O at 1.98, O at 2.00 Å"}]}], "other_minima": [{"uncorrected_energy_over_this_in_hse06_ev": 0.38, "unpaired_electrons": 0, "carriers": "on or beside the defect"}], "unpaired_electrons_tried_in_either_method": [0, 2], "starts": {"HSE06": 2, "r²SCAN": 32}, "largest_force_ev_per_angstrom": 0.031, "relaxed_positions_of_atoms_that_moved_over_0.15_angstrom": {"O1": [9.14, 8.53, 3.47], "O5": [10.19, 8.75, 9.59], "O6": [9.07, 6.68, 5.45], "O10": [5.01, 6.79, 0.03], "O11": [6.3, 2.71, 11.04], "O12": [9.19, 10.07, 1.11], "O14": [7.61, 7.75, 0.26], "O17": [1.04, 3.22, 6.59], "O20": [7.32, 4.94, 0.56], "O22": [0.07, 9.63, 0.61], "O28": [8.74, 2.12, 9.54], "O32": [2.0, 0.51, 10.59], "O33": [8.34, 8.26, 7.49], "O34": [2.25, 10.57, -0.04], "O36": [6.37, 5.16, 6.49], "O37": [5.41, 9.6, 0.18], "O39": [11.27, 8.12, 7.25], "O40": [9.56, 9.69, 5.9], "O41": [3.88, 3.71, 5.99], "O42": [6.5, 10.59, 6.35], "O44": [11.28, 10.56, 7.88], "O45": [6.18, 0.81, 3.74], "O46": [3.8, 2.39, 10.55], "O49": [1.95, 7.27, 0.02], "O50": [6.11, 10.4, 9.26], "O53": [4.92, 3.14, 2.53], "O54": [6.4, 3.23, 4.65], "O55": [8.45, 6.72, 10.05], "O57": [4.1, 10.66, 7.48], "O58": [3.97, 5.58, 2.4], "O60": [6.95, 4.3, 9.35], "O61": [3.88, 8.0, 10.31], "O64": [6.57, 6.73, 2.51], "O65": [2.92, 1.38, 7.33], "O66": [0.26, 8.35, 2.76], "Te78": [1.03, 9.44, 7.46], "Te79": [3.72, 0.67, 11.34], "Te80": [3.62, 3.79, 1.32], "Te83": [10.32, 2.56, 8.63], "Te84": [8.3, 8.35, 5.26], "Te86": [5.25, 3.36, 9.51], "Te88": [5.21, 4.79, 5.14], "Te89": [9.85, 9.37, 7.85], "Te91": [9.26, 8.34, -0.99], "Te94": [0.77, -0.71, 11.63], "Te96": [8.03, 3.58, 11.04], "Te98": [5.71, 9.6, 7.65], "Te99": [5.74, 7.81, 11.2], "Sr102": [8.14, 5.77, 7.9]}}, {"charge": "−1", "unpaired_electrons": 1, "carriers": "some trapped elsewhere in the film", "formation_energy_in_r2scan_ev": -2.54, "correction_included_in_hse06_ev": 0.06, "bonds_of_the_added_Sr": "O at 2.39, O at 2.41, O at 2.45, O at 2.55, O at 2.59, O at 2.61 Å", "atoms_with_most_spin": [{"atom": "Te96", "spin": 0.28, "from_the_added_atom_angstrom": 4.0, "bonds": "O at 1.92, O at 1.92, O at 1.98, O at 1.99, O at 2.11 Å"}, {"atom": "O60", "spin": 0.21, "from_the_added_atom_angstrom": 2.5, "bonds": "Te at 1.98, Te at 2.13, Sr at 2.45 Å"}, {"atom": "O23", "spin": 0.17, "from_the_added_atom_angstrom": 5.8, "bonds": "Te at 1.92, Te at 2.06 Å"}], "unpaired_electrons_tried_in_either_method": [1], "starts": {"HSE06": 3, "r²SCAN": 15}, "largest_force_ev_per_angstrom": 0.033, "relaxed_positions_of_atoms_that_moved_over_0.15_angstrom": {"O3": [7.98, 9.44, 10.91], "O5": [10.5, 8.88, 9.91], "O6": [8.62, 6.72, 5.54], "O8": [5.64, 1.85, 8.52], "O9": [10.28, 5.54, -0.03], "O10": [4.98, 6.75, 0.06], "O11": [6.29, 2.67, 11.04], "O12": [9.43, 10.2, 1.12], "O14": [7.51, 7.75, 0.38], "O20": [7.33, 4.99, 0.49], "O25": [9.03, 2.42, 4.22], "O28": [8.68, 2.31, 9.58], "O31": [8.39, 4.73, 3.03], "O33": [7.11, 8.27, 7.09], "O35": [8.89, -0.19, 3.86], "O36": [6.09, 4.75, 6.92], "O37": [5.4, 9.58, 0.17], "O38": [9.45, 2.62, 6.89], "O39": [11.42, 7.96, 7.32], "O40": [9.32, 9.54, 5.89], "O41": [3.72, 3.78, 5.68], "O42": [6.06, 10.6, 6.36], "O43": [0.4, 4.86, 10.34], "O44": [11.24, 10.38, 7.83], "O45": [6.17, 0.83, 3.74], "O50": [6.19, 10.14, 9.25], "O53": [4.88, 3.18, 2.6], "O54": [6.47, 3.27, 4.65], "O55": [8.59, 6.96, 9.98], "O57": [3.94, 10.75, 7.66], "O58": [3.93, 5.62, 2.51], "O60": [6.99, 4.56, 9.69], "O61": [3.91, 7.91, 10.33], "O63": [9.93, 4.56, 8.73], "O64": [6.57, 6.51, 2.57], "Te77": [11.64, 5.92, 9.03], "Te78": [1.05, 9.4, 7.51], "Te81": [10.02, 9.99, 2.82], "Te83": [10.22, 2.73, 8.56], "Te84": [7.95, 8.41, 5.19], "Te86": [5.25, 3.35, 9.51], "Te87": [4.71, 0.77, 6.79], "Te89": [9.82, 9.17, 7.96], "Te90": [8.95, 4.32, 4.75], "Te91": [9.43, 8.46, -0.94], "Te96": [7.98, 3.59, 11.11], "Te98": [5.53, 9.38, 7.68], "Sr102": [7.9, 5.99, 7.92]}}, {"charge": "−2", "unpaired_electrons": 0, "lowest_of_the_charges_tried_at_fermi_levels": "above 1.61 eV", "formation_energy_in_r2scan_ev": -1.98, "correction_included_in_hse06_ev": 0.19, "bonds_of_the_added_Sr": "O at 2.39, O at 2.40, O at 2.42, O at 2.56, O at 2.57, O at 2.65 Å", "unpaired_electrons_tried_in_either_method": [0], "starts": {"HSE06": 2, "r²SCAN": 10}, "largest_force_ev_per_angstrom": 0.019, "relaxed_positions_of_atoms_that_moved_over_0.15_angstrom": {"O3": [8.0, 9.41, 10.86], "O5": [10.52, 8.83, 9.91], "O6": [8.66, 6.73, 5.53], "O7": [1.89, 7.95, 6.49], "O8": [5.69, 1.88, 8.46], "O10": [4.98, 6.75, 0.03], "O11": [6.32, 2.75, 11.0], "O12": [9.31, 10.19, 1.12], "O14": [7.5, 7.72, 0.36], "O19": [9.03, -0.5, 8.81], "O20": [7.31, 4.94, 0.56], "O22": [0.15, 9.64, 0.51], "O26": [6.28, 0.86, 1.17], "O28": [8.71, 2.2, 9.52], "O31": [8.37, 4.73, 3.06], "O32": [2.05, 0.67, 10.59], "O33": [7.13, 8.28, 7.09], "O34": [2.32, 10.65, -0.06], "O35": [8.9, -0.18, 3.88], "O36": [6.12, 4.79, 6.84], "O37": [5.4, 9.58, 0.14], "O38": [9.53, 2.62, 6.86], "O39": [11.45, 7.95, 7.33], "O40": [9.35, 9.55, 5.91], "O41": [3.74, 3.77, 5.69], "O42": [6.09, 10.63, 6.37], "O44": [11.26, 10.36, 7.85], "O45": [6.16, 0.84, 3.7], "O46": [3.82, 2.56, 10.51], "O47": [1.17, 10.41, 5.98], "O49": [1.96, 7.26, -0.01], "O50": [6.21, 10.14, 9.25], "O53": [4.93, 3.22, 2.56], "O54": [6.47, 3.27, 4.63], "O55": [8.61, 6.91, 10.0], "O57": [3.98, 10.78, 7.68], "O58": [3.93, 5.65, 2.5], "O60": [6.99, 4.48, 9.47], "O61": [3.93, 7.91, 10.28], "O63": [9.97, 4.51, 8.75], "O64": [6.56, 6.57, 2.59], "O66": [0.32, 8.38, 2.68], "Te71": [5.94, 10.66, 1.83], "Te78": [1.07, 9.39, 7.56], "Te83": [10.25, 2.67, 8.56], "Te84": [7.99, 8.43, 5.18], "Te86": [5.34, 3.43, 9.42], "Te87": [4.75, 0.8, 6.81], "Te88": [5.24, 4.84, 5.26], "Te89": [9.84, 9.14, 7.97], "Te96": [8.06, 3.6, 11.07], "Te98": [5.56, 9.4, 7.68], "Sr102": [7.95, 5.99, 7.89]}}]}